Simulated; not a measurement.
{"formula": "CaSnO3", "space_group": "R-3c", "property": "elastic stiffness", "method": {"name": "r²SCAN, from the stresses under small strains with the atoms relaxed, at 0 K", "program": "dft", "known_error": "In our tests of r²SCAN on semiconductors and insulators without moments, the bulk modulus was typically 6% from the measured one (167 crystals), and the shear modulus 4%, mostly too high (57)."}, "notes": ["The values leave out spin–orbit coupling.", "The remaining notes are on the crystal's structure and ground state.", "The gap in r²SCAN is typically 20 to 30% too narrow, by our tests."], "caution": "Some of these results are doubtful; see the notes after them.", "structure": {"cell": {"a": 5.639, "c": 13.65}, "sites": [["Ca", "6a", 0, 0, 0.25], ["Sn", "6b", 0, 0, 0], ["O", "18e", 0.4081, 0, 0.25]], "relaxed_in": "r²SCAN", "starting_structure": "a calculated one from the Open Quantum Materials Database"}, "values": {"bulk_modulus_GPa": null, "shear_modulus_GPa": null, "young_modulus_GPa": null, "poisson_ratio": null, "elastically_stable": null, "elastic_constants_GPa": null, "density_g_per_cm3": 5.48}, "measured": ["Measured on CaSnO3 (perovskite type, Pnma): density 5.572 g/cm³ (X-ray cell volume)."], "ground_state": {"method": "r²SCAN", "program": "dft", "energy_above_hull_meV_per_atom": 35, "magnetic_order": "none"}, "notes_on_the_results": {"notes": ["A strain of about 1% moves atoms by up to 0.37 Å, and that cell ends about 4 meV per atom below the relaxed crystal. So the crystal is unstable, or only a small barrier keeps it from a lower structure, and there are no reliable elastic constants. Atoms of the site O move furthest, one of them roughly along [21−1], under the strain ε₃ = +1%, ε₄ = +0.7%, ε₅ = −1.3% (x along a and y in the plane of a and b).", "A linear fit to the stresses all the same gives, in GPa, C₁₁ = 247, C₁₂ = 90.4, C₁₃ = 157, C₃₃ = 193, C₄₄ = 47.2, C₁₄ = −27.1 (atoms relaxed under strains of about 1%, x along a and y in the plane of a and b). Hill's mean of those gives a bulk modulus of 166 GPa and a shear modulus of 43.6 GPa. These numbers may be far off, and don't count as results.", "That fit includes the lower structure's stress, so its numbers aren't this crystal's.", "The remaining notes are on the crystal's structure and ground state.", "The crystal lies 35 meV per atom above another structure of this formula, a measured one (COD 9015404) in space group Pnma."]}, "run_times": {"this_property": ["r²SCAN relaxation in a fixed cell for the elastic constants, 4 runs (10 atoms, 175 k-points): from 9 s (5 steps) to 14 s (7 steps) on 16 vCPUs (AMD EPYC), summing to 47 s."]}}